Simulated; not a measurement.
{"formula": "Ba8RhPd5", "space_group": "I-4", "property": "relaxed structure and formation energy", "method": {"name": "r²SCAN", "program": "dft", "known_error": "On alloys and other crystals with few anions or none in our tests, it missed measured formation enthalpies by 0.05 eV per atom and volumes by 1.5% on average. Its competing phases and elements may have used any of our builds. Put on one zero, their energies agreed within 0.13 meV per atom in nine of ten, but about one magnetic run in fifty ended in another state."}, "notes": ["A learned potential took the relaxation's first steps, and DFT finished it. No distortion of lower symmetry was looked for, except any that an order of spins or orbitals brings, so the crystal may be unstable against one.", "The hull is built from a list of measured and predicted phases of these elements, in the same method. Most of those were relaxed by a learned potential and then loosely by DFT, which in a few left the potential's cell as it was.", "In our tests the cohesive energies of 22 transition metals missed by 0.4 eV per atom on average, and a compound carries its elements' errors in proportion.", "The states at the Fermi level are averaged over about 0.1 eV.", "A label such as Ba1 counts that element's sites, in the structure's order.", "The formation energy is relative to bcc Ba, fcc Rh and fcc Pd (ferromagnetic in r²SCAN, unlike the real metal; the moments lower that metal by about 10 meV per Pd atom).", "Our list of phases has no other structure of this formula, so none was compared."], "values": {"formation_energy_eV_per_atom": -0.451, "energy_above_hull_meV_per_atom": 33, "cohesive_energy_eV_per_atom": 3.47, "band_gap_eV": 0.0, "states_at_fermi_level_per_eV_per_atom": 0.61, "unenhanced_sommerfeld_coefficient_mJ_per_K2_per_mol_of_atoms": 1.43, "density_g_per_cm3": 6.21, "volume_Å3_per_atom": 33.12, "magnetic_order": "none", "dimensions_of_bonding": 3, "is_polar": false, "nearest_neighbours_Å": {"Ba–Rh": 3.07, "Ba–Pd": 3.15}, "neighbours": {"Ba1": "1 Rh at 3.07 Å, 5 Pd (2 at 3.17 to 3.20 and 3 at 3.63 to 3.67 Å) and 3 Ba (1 at 3.82, 1 at 3.88 and 1 at 3.96 Å)", "Ba2": "5 Pd at 3.15 to 3.61 Å, 1 Rh at 3.59 Å and 3 Ba (1 at 3.81, 1 at 3.82 and 1 at 3.88 Å)", "Rh": "8 Ba (4 at 3.07 and 4 at 3.59 Å)", "Pd1": "8 Ba (4 at 3.17 and 4 at 3.64 Å)", "Pd2": "8 Ba at 3.15 to 3.67 Å"}, "lowest_mixture_of_other_formulas": [{"formula": "BaPd", "space_group": "P6_3/mmc", "share_of_atoms": 0.714, "formation_energy_eV_per_atom": -0.589, "structure_is_from": "the Materials Project"}, {"formula": "Ba3Rh", "space_group": "C2/m", "share_of_atoms": 0.286, "formation_energy_eV_per_atom": -0.224, "structure_is_by_analogy": true}], "energy_above_that_mixture_meV_per_atom": 33}, "structure": {"cell": {"a": 9.717, "c": 9.823}, "sites": [["Ba", "8g", 0.0588, 0.3047, 0.9391], ["Ba", "8g", 0.0637, 0.1855, 0.3097], ["Rh", "2a", 0, 0, 0], ["Pd", "2c", 0, 0.5, 0.25], ["Pd", "8g", 0.1222, 0.2473, 0.624]], "relaxed_in": "r²SCAN", "before_relaxation": {"source": "a calculated one from the Alexandria database", "space_group": "I-4", "cell": {"a": 9.832, "c": 9.904}, "sites": [["Ba", "8g", 0.0602, 0.307, 0.9394], ["Ba", "8g", 0.0642, 0.1848, 0.3089], ["Rh", "2a", 0, 0, 0], ["Pd", "2c", 0, 0.5, 0.25], ["Pd", "8g", 0.1226, 0.2477, 0.624]]}}, "notes_on_the_results": {"notes": ["No lower state came from starting with parallel or opposed spins."]}, "run_times": {"relaxation_and_ground_state": ["The learned potential PET-MAD, first guess at the structure, which DFT may not use (14 atoms): 25 s on 4 vCPUs (AMD EPYC).", "r²SCAN single point, 2 runs (14 atoms): 18 s (72 k-points, light settings) and 22 s (3×3×3 k-mesh, spin-polarised) on 4 vCPUs (Intel Xeon).", "r²SCAN single point, 9 runs: from 8 s to 38 s (both of those: 14 atoms, 72 k-points, spin-polarised, light settings) on 16 vCPUs, summing to 2.8 min.", "r²SCAN relaxation (14 atoms, 96 k-points, 5 steps): 16 s on 16 vCPUs (AMD EPYC).", "r²SCAN single point with band energies (14 atoms, 96 k-points, bands at 89 k-points): 22 s on 16 vCPUs (AMD EPYC).", "Together these used 58 vCPU-minutes."]}}